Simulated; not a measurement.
{"formula": "Ca2InSbP", "space_group": "P2_1/m", "property": "Mössbauer parameters", "of": {"nucleus": "121Sb"}, "method": {"name": "r²SCAN+rVV10", "program": "dft", "known_error": "In our tests its isomer shifts missed 16 measured ones by 0.5 mm/s on average, and its quadrupole couplings missed 83 measured ones of various elements, three of them Sb's, by 10% in the median."}, "notes": ["The parameters are for atoms at rest. Velocities are for the γ ray of 37.13 keV. The coupling is eQVzz, for the ground level's tabulated quadrupole moment Q of −543 mb (Stone, IAEA, INDC(NDS)-0833, 2021).", "The isomer shift is against InSb, from the density at the nucleus by a straight line that is fitted to the measured shifts of 16 sites. In our tests that line put InSb itself at +0.47 mm/s, and not at zero. How well it ranks similar crystals hasn't been tested.", "Spin–orbit coupling is left out, which can move the gradients at and beside In and Sb. In our tests it moved some heavy elements' by next to nothing, and Bi's in Bi₂Se₃ by over half."], "caution": "The crystal's structure or ground state is in some doubt; see the notes after the results.", "structure": {"cell": {"a": 8.214, "b": 4.296, "c": 8.736, "beta": 121.52}, "sites": [["Ca", "2e", 0.1347, 0.25, 0.433], ["Ca", "2e", 0.2844, 0.25, 0.9443], ["In", "2e", 0.4717, 0.25, 0.3729], ["Sb", "2e", 0.842, 0.25, 0.8542], ["P", "2e", 0.724, 0.25, 0.283]], "relaxed_in": "r²SCAN+rVV10", "starting_structure": "a calculated one from the Alexandria database"}, "values": {"sites": {"Sb": {"isomer_shift_mm_per_s": -0.82, "quadrupole_coupling_mm_per_s": 13.08, "Vzz_1e21_V_per_m2": -29.8, "asymmetry": 0.54, "Vzz_axis": "at 82° to its shortest bond (to In)"}}}, "ground_state": {"method": "r²SCAN+rVV10", "program": "dft", "energy_above_hull_meV_per_atom": 86, "magnetic_order": "none"}, "notes_on_the_results": {"notes": ["By Löwdin's projections, Sb's valence shell holds 1.65 s and 3.64 p electrons, of which the p orbital along the axis of Vzz holds 1.47 electrons, and the two across it 1.08 each on average. These counts move charge from anions to cations, so they compare only between sites with like neighbours, and to about 0.03 electron. In our tests such counts followed large changes of a gradient, but not always those of about 10%. In a few test crystals an s electron was worth about −19 mm/s of shift, and a p electron +1.", "The remaining notes are on the crystal's structure and ground state.", "The crystal's relaxation moved far from the starting structure."]}, "run_times": {"this_property": ["r²SCAN+rVV10 single point with electric field gradients, 2 runs (10 atoms): 23 s (1,536 k-points) and 39 s (768 k-points) on 16 vCPUs.", "r²SCAN+rVV10 single point (10 atoms, 336 k-points): 13 s on 16 vCPUs (AMD EPYC).", "Together these used 20 vCPU-minutes."]}}